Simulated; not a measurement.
{"title": "Diffusion of Be through Hf, as an interstitial", "series": ["Be in elemental metals, between the sites", "Guests in Hf, between the sites"], "method": "Plane-wave PAW DFT in our DFT code, in a neutral periodic cell of the ideal crystal, of fixed size, at 0 K, with no zero-point energy or spin–orbit coupling. The learned potential PET-MAD-S 1.6 proposed starting structures, and gives none of the values. r²SCAN relaxed them with quicker settings: a 2×2×2 k-mesh, a smearing of 0.2 eV, coarser grids, larger cores for a host's late metals, and plane waves that fade out around 390 eV. r²SCAN's energies are single points at those structures, on a 5×5×5 mesh (interpolated from a coarser one) with that cutoff at 390 eV and a search for lower electronic and magnetic states, and are extrapolated from a smearing of 0.1 eV to none. PBEsol, RPBE and optB86b-vdW gave single points on the coarse mesh, with spin only where r²SCAN has moments and with those structures stretched to each one's own lattice, and take r²SCAN's correction for the mesh.", "search": "The potential found 3 forms and tried 15 paths between them. r²SCAN then made 8 relaxations, screened the saddles that could matter by single points, and made 7 climbing-image elastic bands, from bent starts. No saddle's vibrations were calculated. The search lets the guest push out a host atom that stays near, but adds no other defect to the ideal crystal. This is diffusion through the perfect lattice, while in a real film grain boundaries are often much faster.", "definitions": "The migration barrier is the highest saddle of the lowest path found on which the guest can travel without end, over the defect's lowest form. The highest saddle over the guest's own element is the solution energy plus the barrier. The guest comes from hexagonal close-packed Be. A relaxation volume is by how much the defect would swell the crystal at a fixed shape (which the bulk modulus also assumes), and directions are on the conventional cell's three axes.", "known_errors": "Against measurements, the main method's activation energies, by the lower of both routes, were 24% off on average (0.28 eV, and at worst 56% too low, for Ni in Zr) for 5 fast diffusers in Ti and Zr. Differences between guests in one host were off by 0.26 eV, which is 26% of their mean size, and 6 of the 6 over 0.3 eV had the right sign. That misses our mark for the values. The barrier wasn't checked apart from the other terms. In tests, a final mesh 1.6 times as dense moved 9 barriers by 0.01 eV on average (0.4% of their size, and 0.03 eV at most), and 21 vacancies' formation energies by 0.03 eV on average (1.4% of their size, and 0.13 eV at most). Cells of twice the size moved 14 barriers by 0.09 eV on average (3.0% of their size, and 0.39 eV at most), and 12 vacancies' formation energies by 0.07 eV on average (2.3% of their size, and 0.29 eV at most). VASP in our DFT code's place moved 7 barriers by 0.01 eV on average (0.3% of their size, and 0.02 eV at most), and 4 vacancies' formation energies by 0.01 eV on average (0.3% of their size, and 0.02 eV at most). The search can miss a lower path or form. Of 53 routes that a test searched again, twice as hard and with other potentials, 4 ended with a saddle or a resting form over 0.1 eV lower, and 2 with one that much higher, by up to 23% of the barrier. ", "host": {"name": "Hf", "structure": "hexagonal close-packed", "space_group": "P6_3/mmc (194)", "r²SCAN lattice constants, Å": [3.199, 3.199, 5.047], "r²SCAN bulk modulus, GPa": 110, "supercell": "96 sites, at least 12.79 Å from their images"}, "values": {"migration barrier, eV": {"r²SCAN": 0.89, "PBEsol": 0.85, "RPBE": 0.93, "optB86b-vdW": 0.87}, "solution energy, eV": {"r²SCAN": 1.76, "PBEsol": 1.82, "RPBE": 1.66, "optB86b-vdW": 1.78}, "highest saddle over the guest's own element, eV": {"r²SCAN": 2.65, "PBEsol": 2.67, "RPBE": 2.59, "optB86b-vdW": 2.65}, "highest saddle over the guest on a host's site, eV": {"r²SCAN": 1.72, "PBEsol": 1.82, "RPBE": 1.68, "optB86b-vdW": 1.8}, "directions": "That barrier is for travel along [0 0 1] or any equivalent.", "migration barrier in all three dimensions, eV": {"r²SCAN": 1.08, "PBEsol": 0.94, "RPBE": 1.06, "optB86b-vdW": 0.96}, "agreement": "r²SCAN, PBEsol, RPBE and optB86b-vdW put the migration barrier from 0.85 to 0.93 eV, a spread of 9% of r²SCAN's value."}, "rates": {"about": "Each is log₁₀ of a rate in s⁻¹, as ν exp(−E/kT) with that functional's energy. ν is 8.6 THz, the frequency in a sine-shaped well of the limiting hop's r²SCAN height, length and mass. That leaves out the entropy and the number of equivalent hops, which can add two or more decades, and an error of 0.1 eV is 0.75 decades at 400 °C.", "one interstitial's passages over the highest saddle": {"100 °C": {"r²SCAN": 0.9, "PBEsol": 1.5, "RPBE": 0.4, "optB86b-vdW": 1.2}, "400 °C": {"r²SCAN": 6.3, "PBEsol": 6.6, "RPBE": 6.0, "optB86b-vdW": 6.4}, "800 °C": {"r²SCAN": 8.8, "PBEsol": 8.9, "RPBE": 8.6, "optB86b-vdW": 8.9}}}, "the lowest form, in r²SCAN": {"form": "The guest lies off the sites, 1.96 Å from the nearest.", "guest's nearest atoms' distances, Å": {"Hf": [2.35, 2.36, 2.42, 2.46, 2.52, 2.54]}, "guest's moment, μB": 0.0, "relaxation volume, Å³": 12.9, "atoms around the guest (x y z from it, Å)": "Hf -1.39 1.03 1.59; Hf -1.35 -1.20 -1.52; Hf 0.49 1.90 -1.40; Hf 0.46 -1.99 1.37; Hf 1.99 0.84 1.32; Hf 1.96 -0.98 -1.28; Hf -2.69 1.68 -1.15; Hf -2.74 -1.84 1.21"}, "the highest saddle, in r²SCAN": {"on a hop in which": "the guest moves 2.5 Å", "guest's nearest atoms' distances, Å": {"Hf": [2.27, 2.28, 2.28]}, "guest's moment, μB": 0.0, "relaxation volume, Å³": 11.9, "atoms around the guest (x y z from it, Å)": "Hf -1.96 -1.15 0.00; Hf 0.02 2.28 0.00; Hf 1.98 -1.14 0.00; Hf -1.55 0.90 -2.43; Hf -1.55 0.90 2.43; Hf 0.02 -1.84 2.42; Hf 0.02 -1.84 -2.42; Hf 1.60 0.90 2.42; Hf 1.60 0.91 -2.42"}, "path": {"about": "Energies here are r²SCAN's with the quicker settings, over form A, which is the lowest with the final ones. These hops can be repeated without end, and each round advances the guest by 2.52 Å along [0 0 1] on average.", "forms": {"A": {"energy, eV": 0.0, "form": "The guest lies off the sites, 1.96 Å from the nearest."}}, "hops": [{"from": "A", "to": "A", "in which": "the guest moves 2.5 Å", "top, eV": 0.86}]}, "run_times": ["r²SCAN relaxation of the perfect supercell, in our DFT code (96 atoms): 105 s on 16 vCPUs (AMD EPYC).", "r²SCAN single points at the full cutoff, on the fine mesh with a search for lower electronic states, and on the coarse mesh, in our DFT code (96 atoms): 1,167 s on 32 vCPUs (AMD EPYC).", "single points in PBEsol, RPBE, optB86b-vdW, in our DFT code (96 atoms): 333 s on 8 vCPUs (AMD EPYC).", "relaxations of a reference crystal or molecule in each functional, in our DFT code, 4 runs (2 atoms): 5 to 14 s each on 8 vCPUs (AMD EPYC).", "a search for forms and paths with the learned potential PET-MAD-S 1.6, which only proposes structures (97 atoms): 275 s on 8 vCPUs (AMD EPYC).", "a stretch of the search for the lowest path, which is many r²SCAN relaxations and elastic bands, in our DFT code (97 atoms): 259 s on one H100.", "r²SCAN single points at the full cutoff, on the fine mesh with a search for lower electronic states, and on the coarse mesh, in our DFT code, 3 runs (97 atoms): 52 to 59 s each on one H100.", "single points in PBEsol, RPBE, optB86b-vdW, in our DFT code (97 atoms): 38 s on one H100."]}